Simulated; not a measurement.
{"formula": "GaAlSb2", "space_group": "P-4m2", "property": "a dopant's or impurity's charge states, levels and formation energy", "of": {"defect": "interstitial N"}, "series": ["Guests between the atoms in GaAlSb2 (P-4m2)", "N between the atoms in different crystals"], "results": {"r²SCAN+rVV10": {"method": {"name": "r²SCAN+rVV10 supercell at one k-point, searched from several starting structures in PBEsol, corrected for its size, and set against HSE06's band edges, with the energies of the states that are stable or nearly so from a larger supercell of 96 atoms at four k-points", "program": "VASP 6.6.1 for the supercells and the alignment of the band edges, and our DFT code for the host's permittivities, gap in HSE06 and competing phases, with our own scripts for the search, the relaxations and the size correction", "known_error": "As it's run here, against 10 measured levels of interstitials (all in Si or Ge), this method was 0.08 eV off on average, or 7% of the gap (18% at worst), where guessing mid-gap is 27% off. Any that it didn't find in the gap (2) count as at its edge. That passed our mark. The tests of the method as it's run here weren't blind: the calculation, and our rules for which values count, were refined after results on those cases had been seen, though nothing was fitted to them. Formation energies were checked only for 8 interstitial 3d metals in Si, and were 0.43 eV (16%) from measured ones on average, and mostly too low.", "formation_energies": "They are VASP's, all raised by 0.15 eV, which is our DFT code's difference from it on single points at a charge of 0, each with its own elements. That is because VASP's PAW files here are lighter."}, "values": {"host_band_gap_in_HSE06_eV": 1.09, "stable_charges": [1, 0, -1], "transition_levels": [{"charges": "+1/0", "above_valence_band_eV": 0.08, "below_conduction_band_eV": 1.01}, {"charges": "0/-1", "above_valence_band_eV": 0.63, "below_conduction_band_eV": 0.46}], "formation_energy_with_fermi_level_at_valence_band_top_eV": {"+1": 4.01, "0": 4.09, "-1": 4.72, "-3": 7.76}, "formation_energy_with_fermi_level_in_mid_gap_eV": 4.09, "growth_for_these_energies": {"favours_the_defect": "most", "chemical_potentials_from_elements_at_0_K_eV": {"N": -2.87}, "in_equilibrium_with": ["elemental Sb", "solid AlSb from the Materials Project", "solid AlN from the Materials Project"]}, "unpaired_electrons": {"+1": 0, "0": 1, "-1": 0}, "capture_of_a_carrier": {"check_of_the_relaxation_energy": {"method": "r²SCAN+rVV10 in VASP, on its own structures, corrected for each cell's size", "in_the_first_supercell_at_one_k_point_eV": 0.22, "in_96_atoms_with_four_k_points_eV": 0.25}, "charge_before": -1, "captures": "hole", "zero_phonon_line_eV": 0.63, "relaxation_energy_eV": 0.22, "mean_phonon_energy_meV": null, "huang_rhys_factor": null, "classical_barrier_to_nonradiative_capture_eV": 0.2, "emission_peak_if_radiative_eV": 0.41, "emission_width_at_300_K_eV": null}}, "bader_charges": {"method": "Bader's partition of r²SCAN+rVV10's density in our DFT code, on VASP's structures and spins, in units of e. They are usually much smaller than formal charges.", "by_the_cell's_charge": {"+1": {"guest": -2.07, "nearest_neighbours": [{"element": "Al", "count": 2, "mean_charge": 2.08, "in_the_perfect_crystal": 1.85}, {"element": "Sb", "count": 1, "mean_charge": 0.43, "in_the_perfect_crystal": -1.13}]}, "0": {"guest": -2.07, "nearest_neighbours": [{"element": "Al", "count": 2, "mean_charge": 2.08, "in_the_perfect_crystal": 1.85}, {"element": "Sb", "count": 1, "mean_charge": 0.29, "in_the_perfect_crystal": -1.13}]}, "−1": {"guest": -2.07, "nearest_neighbours": [{"element": "Al", "count": 2, "mean_charge": 2.08, "in_the_perfect_crystal": 1.85}, {"element": "Sb", "count": 1, "mean_charge": 0.05, "in_the_perfect_crystal": -1.13}]}}}, "second_code": {"method": "Our DFT code repeated the stable states in r²SCAN+rVV10 as single points on VASP's structures and spins, with its own PAW files and its own energies of the elements. It then searched each for a lower electronic state, with the spin free and the atoms held. The structures, the band edges, any change in a larger supercell and any hydrogen-like estimate are taken from the first calculation, so those aren't checked.", "levels_above_valence_band": {"(+1/0)": {"VASP_eV": 0.08, "dft_eV": 0.08, "difference_as_percent_of_the_gap": 0.4}, "(0/−1)": {"VASP_eV": 0.63, "dft_eV": 0.64, "difference_as_percent_of_the_gap": 0.6}}, "formation_energy_from_the_elements_in_mid_gap": {"dft_eV": 1.22, "difference_as_percent": 13.6}, "search_by_charge": {"+1": "It found no state more than 0.05 eV lower.", "0": "It found no state more than 0.05 eV lower.", "−1": "It found no state more than 0.05 eV lower."}}, "g0w0": {"method": "Our DFT code ran G₀W₀ from r²SCAN, without spin–orbit coupling, on the host's own cell, with a k-mesh of 5×5×3, and on the defect's closed shells, with the supercell's 48 sites and one k-point. A closed shell's quasiparticle gives the level with the atoms held, and our own code corrects that for the cell's size, taking its charge as a point. VASP's energy of the relaxation that follows is added where an electron leaves, and subtracted where one arrives. A level that takes several electrons at once is the mean of its steps. These levels weren't converged in the cell's size or checked against measurements, and a d or f level can depend strongly on the functional from which G₀W₀ starts.", "host's_gap_eV": 1.2, "levels": {"(+1/0)": {"r²SCAN+rVV10's_level_as_percent_of_HSE06's_gap": 7, "G₀W₀'s_level_above_its_valence_band_eV": 0.12, "as_percent_of_its_gap": 10, "steps": [{"from_charge": 1, "to_charge": 0, "G₀W₀'s_level_with_the_atoms_held_eV": 0.3, "r²SCAN+rVV10's_relaxation_energy_eV": 0.06, "change_in_a_larger_supercell_eV": -0.12}]}, "(0/−1)": {"r²SCAN+rVV10's_level_as_percent_of_HSE06's_gap": 58, "G₀W₀'s_level_above_its_valence_band_eV": 0.6, "as_percent_of_its_gap": 50, "steps": [{"from_charge": -1, "to_charge": 0, "G₀W₀'s_level_with_the_atoms_held_eV": 0.37, "r²SCAN+rVV10's_relaxation_energy_eV": 0.22, "change_in_a_larger_supercell_eV": 0.01}]}}}}, "HSE06": {"method": {"name": "HSE06 supercell at one k-point, with the atoms relaxed from where r²SCAN+rVV10 left them after a search in PBEsol, and corrected for its size, with r²SCAN+rVV10's changes of energy in a larger supercell of 96 atoms at four k-points", "program": "Our DFT code, after the semilocal runs in VASP 6.6.1, with our own scripts for the search, the relaxations and the size correction", "known_error": "As it's run here, against 9 measured levels of interstitials (all in Si or Ge), this method was 0.13 eV off on average, or 12% of the gap (28% at worst), where guessing mid-gap is 26% off. Any that it didn't find in the gap (2) count as at its edge. That missed our pass mark, since it lacked over a fifth of the levels. It gave no value for 1 more. The tests of the method as it's run here weren't blind: the calculation, and our rules for which values count, were refined after results on those cases had been seen, though nothing was fitted to them."}, "values": {"host_band_gap_eV": 1.09, "stable_charges": [0, -1], "transition_levels": [{"charges": "0/-1", "above_valence_band_eV": 0.57, "below_conduction_band_eV": 0.52}]}}, "DD-RSH-CAM": {"method": {"name": "DD-RSH-CAM supercell at one k-point, with the atoms relaxed from where r²SCAN+rVV10 left them after a search in PBEsol, and corrected for its size, with r²SCAN+rVV10's changes of energy in a larger supercell of 96 atoms at four k-points", "program": "Our DFT code, after the semilocal runs in VASP 6.6.1, with our own scripts for the search, the relaxations and the size correction", "known_error": "As it's run here, against 9 measured levels of interstitials (all in Si or Ge), this method was 0.23 eV off on average, or 20% of the gap (54% at worst), and mostly too high, where guessing mid-gap is 26% off. Any that it didn't find in the gap (2) count as at its edge. That missed our pass mark, since it lacked over a fifth of the levels. It gave no value for 1 more. The tests of the method as it's run here weren't blind: the calculation, and our rules for which values count, were refined after results on those cases had been seen, though nothing was fitted to them."}, "values": {"host_band_gap_eV": 1.16, "stable_charges": [1, 0, -1], "transition_levels": [{"charges": "+1/0", "above_valence_band_eV": 0.02, "below_conduction_band_eV": 1.14}, {"charges": "0/-1", "above_valence_band_eV": 0.58, "below_conduction_band_eV": 0.58}], "capture_of_a_carrier": {"check_of_the_relaxation_energy": {"method": "r²SCAN+rVV10 in VASP, on its own structures, corrected for each cell's size", "in_the_first_supercell_at_one_k_point_eV": 0.34, "in_96_atoms_with_four_k_points_eV": 0.31}, "charge_before": 0, "captures": "electron", "zero_phonon_line_eV": 0.58, "relaxation_energy_eV": 0.35, "mean_phonon_energy_meV": 26, "huang_rhys_factor": 13.5, "classical_barrier_to_nonradiative_capture_eV": 0.04, "emission_peak_if_radiative_eV": null, "emission_width_at_300_K_eV": null}}}}, "formation_energy_from_the_elements_in_mid_gap": {"about": "The guest comes from its element at 0 K, and any atom that it replaces returns to its own, so no compound limits their chemical potentials. The Fermi level is in the middle of HSE06's gap, and each method has its own lowest charge there. The elements have r²SCAN's structures and magnetic orders in each method, but for weak moments and moves worth under 0.05 eV, and any change that r²SCAN found in a larger supercell is added in each. Unless it's noted otherwise, the r²SCAN and rev-vdW-DF2 values are VASP's, shifted by our DFT code's difference from it on single points in r²SCAN. The HSE06 value comes from the same code and supercells as its levels, with no dispersion forces. The rev-vdW-DF2 value comes from single points in VASP on r²SCAN's structures and spins, at each charge within 0.5 eV of the lowest in r²SCAN. HSE06's and rev-vdW-DF2's formation energies haven't been checked against measurements.", "r²SCAN+rVV10": {"program": "VASP, shifted towards our DFT code", "charge": 0, "energy_eV": 1.22}, "HSE06": {"program": "our DFT code", "charge": 0, "energy_eV": 1.68, "by_charge_with_fermi_level_at_valence_band_top_eV": {"0": 1.68, "−1": 2.25}}, "rev-vdW-DF2": {"program": "VASP, shifted towards our DFT code", "charge": 0, "energy_eV": 1.2}, "agreement": {"on_the_sign": "they agree", "spread_eV": 0.48, "spread_as_percent_of_the_mean_size": 35}}, "explaining_quantities": {"about": "These are for the first supercell, and the charges that came out stable, except those whose energy is only an estimate. Each functional relaxes from the last one's structure, and stops once it's predicted to gain under 8 meV more (16 in r²SCAN, after its first step), so distances may be a few hundredths of an Å off its own minimum, or still the last one's. One k-point can split bonds that should be equal, by as much as 6% for a soft centre in a narrow gap, and so a splitting of that size doesn't show a real distortion. A guest's move off its site may be false too. Orbitals are Kohn–Sham ones at the supercell's one k-point, which misses the band edges, and count from that functional's own valence-band top with no correction for the cell's charge, so they aren't transition levels. The nearest atoms needn't all be bonded.", "host_band_edges_on_r²SCAN+rVV10's_structure_with_the_mean_potentials_aligned": {"r²SCAN+rVV10": {"valence_band_top_eV": 0.0, "conduction_band_bottom_eV": 0.73}, "HSE06": {"valence_band_top_eV": -0.23, "conduction_band_bottom_eV": 0.86}}, "host_static_permittivity_in_r²SCAN_principal_values": [13.6, 13.6, 13.6], "r²SCAN+rVV10": {"moments_and_shares": "within VASP's atomic spheres", "by_charge": {"+1": {"no_atom_moved_in_this_functional": true, "nearest_atoms_Å": {"Al": [1.82, 1.82], "Sb": [2.04, 3.65]}, "largest_move_of_a_host_atom_Å": 0.81, "the_cell's_moment_μB": 0, "highest_filled_orbital": {"eV": -0.37, "percent_on_the_guest": 5}, "lowest_empty_orbital": {"eV": 0.19, "percent_on_the_guest": 4}}, "0": {"nearest_atoms_Å": {"Al": [1.82, 1.82], "Sb": [2.06, 3.64]}, "largest_move_of_a_host_atom_Å": 0.84, "the_cell's_moment_μB": 1, "moment_on_the_guest_μB": 0.03, "highest_filled_orbital": {"eV": -0.02, "percent_on_the_guest": 2}, "lowest_empty_orbital": {"eV": 0.59, "percent_on_the_guest": 5}}, "-1": {"nearest_atoms_Å": {"Al": [1.8, 1.83], "Sb": [2.1, 3.58]}, "largest_move_of_a_host_atom_Å": 0.89, "the_cell's_moment_μB": 0, "highest_filled_orbital": {"eV": 0.11, "percent_on_the_guest": 5}, "lowest_empty_orbital": {"eV": 1.49, "percent_on_the_guest": 1}}}}, "HSE06": {"moments_and_shares": "Hirshfeld's and Voronoi's, in our DFT code", "by_charge": {"0": {"nearest_atoms_Å": {"Al": [1.82, 1.82], "Sb": [2.04, 3.64]}, "largest_move_of_a_host_atom_Å": 0.83, "the_cell's_moment_μB": 1, "moment_on_the_guest_μB": 0.04, "highest_filled_orbital": {"eV": -0.03, "percent_on_the_guest": 2}, "lowest_empty_orbital": {"eV": 0.92, "percent_on_the_guest": 4}}, "-1": {"nearest_atoms_Å": {"Al": [1.8, 1.83], "Sb": [2.09, 3.58]}, "largest_move_of_a_host_atom_Å": 0.9, "the_cell's_moment_μB": 0, "highest_filled_orbital": {"eV": 0.09, "percent_on_the_guest": 3}, "lowest_empty_orbital": {"eV": 1.86, "percent_on_the_guest": 1}}}}, "DD-RSH-CAM": {"moments_and_shares": "Hirshfeld's and Voronoi's, in our DFT code", "by_charge": {"+1": {"nearest_atoms_Å": {"Al": [1.82, 1.82], "Sb": [2.01, 3.63]}, "largest_move_of_a_host_atom_Å": 0.8, "the_cell's_moment_μB": 0, "highest_filled_orbital": {"eV": -0.39, "percent_on_the_guest": 2}, "lowest_empty_orbital": {"eV": 0.5, "percent_on_the_guest": 3}}, "0": {"nearest_atoms_Å": {"Al": [1.81, 1.82], "Sb": [2.03, 3.64]}, "largest_move_of_a_host_atom_Å": 0.84, "the_cell's_moment_μB": 1, "moment_on_the_guest_μB": 0.04, "highest_filled_orbital": {"eV": 0.0, "percent_on_the_guest": 2}, "lowest_empty_orbital": {"eV": 0.91, "percent_on_the_guest": 4}}, "-1": {"nearest_atoms_Å": {"Al": [1.8, 1.82], "Sb": [2.08, 3.58]}, "largest_move_of_a_host_atom_Å": 0.9, "the_cell's_moment_μB": 0, "highest_filled_orbital": {"eV": 0.09, "percent_on_the_guest": 3}, "lowest_empty_orbital": {"eV": 1.85, "percent_on_the_guest": 1}}}}}, "structure": {"host": {"relaxed_in": "r²SCAN+rVV10", "relaxed_by": "our DFT code", "cell": {"a": 4.338, "c": 6.129}, "sites": [["Ga", "1a", 0, 0, 0], ["Al", "1c", 0.5, 0.5, 0.5], ["Sb", "2g", 0, 0.5, 0.2487]], "starting_structure": "an ordered model of a disordered alloy, made by putting other elements into a structure from the Materials Project or the Crystallography Open Database and relaxing it with the learned potential PET-OMat"}, "defect_in_r²SCAN+rVV10": {"supercell_vectors_Å": [[-4.338, -8.677, -6.129], [4.338, -8.677, 6.129], [-8.677, 4.338, 6.129]], "the_16_nearest_atoms_from_the_guest_by_charge_Å": {"+1": [["Al", 0.03, 1.74, -0.53], ["Al", 0.02, -1.73, -0.58], ["Sb", 0.03, -0.1, 2.04], ["Sb", -2.17, 2.22, -1.92], ["Sb", 2.27, 2.17, -1.88], ["Sb", 2.27, -2.17, -1.89], ["Sb", -2.2, -2.22, -1.93], ["Ga", -2.4, -0.03, 3.01], ["Ga", 2.48, 0.04, 3.02], ["Ga", -2.18, 0.01, -3.37], ["Ga", 2.27, 0.01, -3.39], ["Sb", 0.04, -3.92, 1.22], ["Sb", 0.06, 3.98, 1.18], ["Sb", -4.3, -0.01, 1.2], ["Sb", 4.41, 0.04, 1.26], ["Al", -4.27, 2.19, -0.31]], "0": [["Al", 0.03, 1.75, -0.49], ["Al", 0.01, -1.74, -0.56], ["Sb", 0.04, -0.3, 2.04], ["Sb", -2.16, 2.21, -1.92], ["Sb", 2.25, 2.16, -1.87], ["Sb", 2.25, -2.17, -1.89], ["Sb", -2.21, -2.23, -1.91], ["Ga", -2.36, 0.02, 3.05], ["Ga", 2.43, 0.04, 3.07], ["Ga", -2.2, -0.01, -3.35], ["Ga", 2.28, 0.0, -3.38], ["Sb", 0.06, 3.98, 1.2], ["Sb", 0.05, -3.99, 1.18], ["Sb", -4.27, 0.0, 1.23], ["Sb", 4.37, 0.04, 1.29], ["Al", -4.26, 2.18, -0.31]], "-1": [["Al", 0.09, -1.75, -0.43], ["Al", 0.1, 1.77, -0.47], ["Sb", 0.12, 0.61, 2.01], ["Sb", -2.08, 2.23, -1.88], ["Sb", -2.09, -2.23, -1.87], ["Sb", 2.33, -2.15, -1.81], ["Sb", 2.35, 2.2, -1.8], ["Ga", -2.14, -0.02, 3.1], ["Ga", 2.4, 0.01, 3.08], ["Ga", -2.13, 0.0, -3.29], ["Ga", 2.37, 0.03, -3.3], ["Sb", 0.13, -3.92, 1.29], ["Sb", -4.12, 0.02, 1.31], ["Sb", 0.16, 4.2, 1.11], ["Sb", 4.43, 0.09, 1.38], ["Al", -4.17, -2.15, -0.23]]}}}, "notes": {"on all the methods": ["Charges from +1 to −3 were calculated, in a supercell of 48 atoms whose images lie 11.5 Å apart. There, at one mean-value k-point, away from Γ, VASP relaxed 122 defect structures with PBEsol, and then, with r²SCAN+rVV10, the best at each charge that the defect held. A relaxation stops, often at its first step in the second functional, once it is predicted to gain under 4 meV more in the first or 8 meV in the second (16 after its first step), and that gain is counted. One that runs out of steps may have up to 50 meV left. The size correction (after Kumagai and Oba) uses a static permittivity of 13.6. Of the structures in PBEsol, 72 began from random places, at charges of +1, 0 and −1, and one of these came to no usable end. An earlier best structure at each such charge was also relaxed further in PBEsol, towards a tolerance of 0.2 meV. Where PBEsol left other forms near the best there, the lowest few were relaxed in r²SCAN+rVV10 too. Last, four in PBEsol began from the best structure of a nearby charge. That stage, with its finds carried to nearby charges, lowered the first supercell's own state by 0.12 eV at −1.", "Only its likeliest places and some random ones were calculated, so a lower one may have been missed.", "A guest that takes a host atom's site, and leaves that atom between the others, can count as this defect too, but the search often misses such forms. The values aren't compared with those of the two as separate defects, which may cost less.", "Only the nearest neighbours are listed, so longer bonds may be left out.", "Every value leaves out spin–orbit coupling, which in r²SCAN+rVV10 narrows the host's gap by 0.21 eV (28%).", "The host was relaxed with its symmetry kept. On a coarser k-mesh that both codes took, VASP's gap with the supercell's PAW files differs from our DFT code's in HSE06 by +0.032 eV (+2.9%), and in DD-RSH-CAM by +0.132 eV (+11.2%). The conduction-band bottom is set by our DFT code's gap, so depths below it from VASP's cells would change by as much against VASP's own.", "DD-RSH-CAM's share of exact exchange comes from the electronic permittivity in r²SCAN, and wasn't made self-consistent. Fitted to the screening in the random-phase approximation on r²SCAN's bands, its inverse range is 1.15 Å⁻¹.", "The search can still miss a lower structure. In 91 settled defects of a random sample, twelve further random starting structures at each charge that they held lowered the least energy at some Fermi level by over 0.1 eV in 11, in r²SCAN's first supercell. The median of those falls was 0.4 eV (17% of the gap), and the largest 1.9 eV. Counting unstable charges too, 27 of 424 states fell by over 0.1 eV. This record's search had one more round than was tested there, and how often that still misses a structure wasn't measured.", "At a charge of −1, the search's last stage replaced its earlier state, for a gain of under 0.5 eV. That earlier state could still be the lower in a larger supercell or a hybrid.", "To scale any error here, 0.1 eV is 9.1% of this crystal's gap in HSE06. The tests and other runs of ours that the methods' notes cite mostly used earlier builds of the programs."], "on r²SCAN+rVV10": ["Aligned by the mean electrostatic potential, HSE06's valence-band top lies 0.23 eV below r²SCAN+rVV10's, and its conduction-band bottom 0.13 eV above r²SCAN+rVV10's, whose gap is 0.73 eV with the supercell's settings. Unless it is said below, a deep level stays put while those edges move, so its depth changes by that edge's shift.", "With r²SCAN+rVV10, VASP also relaxed the states that are stable or nearly so in a larger supercell, of 96 atoms whose images lie 15.0 Å apart, and corrected them likewise. That changed their energies by +0.24 eV at +1, +0.13 eV at 0 and +0.14 eV at −1. In that cell they and the perfect crystal were last relaxed with four k-points in place of one, which by itself changed their energies by up to 0.04 eV. The results include those changes, while the structures and the relaxation that follows a capture are the first cell's. Any other charge takes the change of the nearest one that was repeated. Counting from the valence-band top, the first cell alone gave (+1/0) at 0.20 eV; (0/−1) at 0.62 eV. A still larger cell might move (+1/0) and the formation energy by up to as much again, either way.", "At a charge of −1, it has 2 Al at 1.80 to 1.83 Å and 1 Sb at 2.10 Å, and one Sb atom has moved 0.9 Å away from it. At a charge of 0, with one unpaired electron and 52% of the atoms' spin on one Sb, it has 2 Al at 1.82 Å and 1 Sb at 2.06 Å, and one Sb atom has moved 0.8 Å away from it. At a charge of +1, it has 2 Al at 1.82 Å and 1 Sb at 2.04 Å, and one Sb atom has moved 0.8 Å away from it.", "These energies put the crystal 4 meV per atom above its competing phases of other formulas, which is within the functional's error, so it is taken as level with them, which narrows the chemical potentials' range or fixes them. From its element at 0 K, whatever else that would form, it costs 2.87 eV less.", "At a charge of −1 the defect can capture a hole from the valence-band top, which frees 0.63 eV. The atoms then move, by 4.7 amu^½ Å in mass-weighted distance, and give 0.22 eV to phonons, so the emission peaks at 0.41 eV. The two states' parabolas cross 0.20 eV up, which is the classical barrier to capture without light. Any error in HSE06's gap passes into these energies. With the atoms held, the captured hole's level lies near its band as the supercell's own run has that, which needn't be at the edge from which these energies count. So it may be mixed with that band's states, which would weaken the forces, and the phonons' energy, the Huang–Rhys factor and any emission's width aren't settled. In our tests of an earlier version of this method in GaN, emission peaks were 0.15 to 0.9 eV too low, or 4 to 26% of its gap.", "With the Fermi level at the valence-band top, the formation energy is 7.20 eV at a charge of −2. By these runs that charge is never stable, and in a larger cell the defect may not keep it.", "N₂ is taken as no richer than at 1000 K and 1 bar, and all else is at 0 K.", "The level (+1/0) lies inside r²SCAN's own valence band, and would leave the gap if it moved with that edge to HSE06's. The level (+1/0) lies so near the valence-band top that the charge +1 may not be stable.", "The chemical potentials rest on energies at 0 K in r²SCAN+rVV10, by our DFT code, of the elements, the host and any competing phases, each relaxed within its symmetry and searched for lower magnetic states in small cells. Those phases were picked from lists of known and predicted crystals by earlier calculations and learned potentials' estimates, so one may have been missed. Unmeasured cells that seem to be only the host with a little of the guest weren't counted."], "on HSE06": ["Our DFT code then relaxed the perfect cell and five of the defect's structures in HSE06, on the same lattice but without dispersion forces. The perfect cell's atoms moved by up to 0.01 Å, which gained 0.00 eV, and the defect's structures were given the same moves beforehand. The valence-band top and the gap of 1.09 eV are HSE06's by our DFT code for the crystal's own cell, whose atoms were relaxed likewise, but on a k-mesh and with its symmetry kept. That hardly changed the gap.", "At each structure's end our DFT code searched for a lower electronic state, with the net spin free. The atoms were held in that search, so it can miss a state that is lower only once they have moved. For the states that count it found none more than 0.03 eV lower.", "With r²SCAN+rVV10, VASP also relaxed the states that are stable or nearly so in a larger supercell, of 96 atoms whose images lie 15.0 Å apart, and corrected them likewise. That changed their energies by +0.24 eV at +1, +0.13 eV at 0 and +0.14 eV at −1. In that cell they and the perfect crystal were last relaxed with four k-points in place of one, which by itself changed their energies by up to 0.04 eV. HSE06 wasn't run in that cell, and its energies at those charges are given the same changes. A still larger cell might move a level by up to as much again, either way. Any other charge takes the change of the nearest one that was repeated.", "As the Fermi level rises through the gap, the defect's charge goes from 0 to −1. (0/−1) lies 0.57 eV above the valence-band top and 0.52 eV below the conduction-band bottom. No positive state was found to be stable in the gap (though the crossing (+1/0) lies only 0.03 eV inside the valence band).", "Counting from the valence-band top, the study from r²SCAN+rVV10's energies, in the same gap, has (+1/0) at 0.08 eV; (0/−1) at 0.63 eV.", "At a charge of −1, it has 2 Al at 1.80 to 1.83 Å and 1 Sb at 2.09 Å, and one Sb atom has moved 0.9 Å away from it. At a charge of 0, with one unpaired electron and 49% of the atoms' spin on one Sb, it has 2 Al at 1.82 Å and 1 Sb at 2.04 Å, and one Sb atom has moved 0.8 Å away from it.", "At a charge of −3 it can rearrange, but the best such structure that was found misses being stable by 0.78 eV where it comes nearest: it has 2 Al at 1.89 Å and 2 Ga at 2.04 Å, and 2 Ga atoms have moved 0.6 to 0.8 Å towards it.", "The defect's own relaxation in HSE06 gained 0.02 eV at +1, 0.01 eV at 0, 0.01 eV at −1, 0.01 eV at −2 and 0.01 eV at −3.", "At a charge of −1 the defect can capture a hole from the valence-band top, which frees 0.57 eV. The atoms then move, by 5.0 amu^½ Å in mass-weighted distance, and give 0.29 eV to phonons, so the emission peaks at 0.28 eV. The two states' parabolas cross 0.07 eV up, which is the classical barrier to capture without light. Any error in HSE06's gap passes into these energies. With the atoms held, the captured hole's level lies near its band as the supercell's own run has that, which needn't be at the edge from which these energies count. So it may be mixed with that band's states, which would weaken the forces, and the phonons' energy, the Huang–Rhys factor and any emission's width aren't settled. By these energies so much of what the capture frees goes to phonons that it would hardly give light, so its peak is only for information. This hybrid's light, as it's calculated here, wasn't checked against measurement.", "The search can miss holes that are trapped on separate anions, and the hybrid was given a further start for them only where its notes say so, on one choice of atoms. So a state with several holes may lie lower than any here, by some tenths of an eV or more, which would move or add levels on the valence band's side."], "on DD-RSH-CAM": ["Our DFT code then relaxed the perfect cell and five of the defect's structures in DD-RSH-CAM, on the same lattice but without dispersion forces. The perfect cell's atoms moved by up to 0.02 Å, which gained 0.02 eV, and the defect's structures were given the same moves beforehand. The valence-band top and the gap of 1.16 eV are DD-RSH-CAM's by our DFT code for the crystal's own cell, whose atoms were relaxed likewise, but on a k-mesh and with its symmetry kept. That narrowed the gap by 0.01 eV. DD-RSH-CAM's share of exact exchange falls from 100% at short range to 8% at long range, which is the inverse of the crystal's electronic permittivity, and is half way between at 0.4 Å.", "At each structure's end our DFT code searched for a lower electronic state, with the net spin free. The atoms were held in that search, so it can miss a state that is lower only once they have moved. For the states that count it found none more than 0.03 eV lower.", "With r²SCAN+rVV10, VASP also relaxed the states that are stable or nearly so in a larger supercell, of 96 atoms whose images lie 15.0 Å apart, and corrected them likewise. That changed their energies by +0.24 eV at +1, +0.13 eV at 0 and +0.14 eV at −1. In that cell they and the perfect crystal were last relaxed with four k-points in place of one, which by itself changed their energies by up to 0.04 eV. DD-RSH-CAM wasn't run in that cell, and its energies at those charges are given the same changes. A still larger cell might move a level by up to as much again, either way. Any other charge takes the change of the nearest one that was repeated.", "As the Fermi level rises through the gap, the defect's charge goes from +1 to 0, then −1. (+1/0) lies 0.02 eV above the valence-band top and 1.14 eV below the conduction-band bottom. (0/−1) lies 0.58 eV above the valence-band top and 0.58 eV below the conduction-band bottom.", "Counting from the valence-band top, the study from r²SCAN+rVV10's energies, in HSE06's gap of 1.1 eV, has (+1/0) at 0.08 eV; (0/−1) at 0.63 eV. That puts (+1/0) 1.01 eV and (0/−1) 0.46 eV below HSE06's conduction-band bottom.", "At a charge of −1, it has 2 Al at 1.80 to 1.82 Å and 1 Sb at 2.08 Å, and one Sb atom has moved 0.9 Å away from it. At a charge of 0, with one unpaired electron and 47% of the atoms' spin on one Sb, it has 2 Al at 1.82 Å and 1 Sb at 2.03 Å, and one Sb atom has moved 0.8 Å away from it. At a charge of +1, it has 2 Al at 1.82 Å and 1 Sb at 2.01 Å, and one Sb atom has moved 0.8 Å away from it.", "At a charge of −3 it can rearrange, but the best such structure that was found misses being stable by 0.55 eV where it comes nearest: it has 2 Al at 1.89 Å and 2 Ga at 2.04 Å, and 2 Ga atoms have moved 0.6 to 0.8 Å towards it.", "The defect's own relaxation in DD-RSH-CAM gained 0.02 eV at +1, 0.01 eV at 0, 0.02 eV at −1, 0.02 eV at −2 and 0.02 eV at −3.", "At a charge of 0 the defect can capture an electron from the conduction-band bottom, which frees 0.58 eV. The atoms then move, by 4.9 amu^½ Å in mass-weighted distance, and give 0.35 eV to phonons, so the emission peaks at 0.24 eV. Of that relaxation, 0.03 eV is the correction for the cell's size, mostly for the ions' polarisation beyond it. The motion and its forces are only those within the cell. By the forces that set off that motion, the phonons' mean energy is 26 meV, and so the Huang–Rhys factor is 14. That makes the band 0.22 eV wide at half its height in the cold, and 0.33 eV at 300 K. The two states' parabolas cross 0.04 eV up, which is the classical barrier to capture without light. Any error in DD-RSH-CAM's gap passes into these energies. Stiff modes rule the phonons' mean energy, so the Huang–Rhys factor is a lower bound. By these energies so much of what the capture frees goes to phonons that it would hardly give light, so its peak and width are only for information. This hybrid's light, as it's calculated here, wasn't checked against measurement.", "The level (+1/0) lies so near the valence-band top that the charge +1 may not be stable.", "The search can miss holes that are trapped on separate anions, and the hybrid was given a further start for them only where its notes say so, on one choice of atoms. So a state with several holes may lie lower than any here, by some tenths of an eV or more, which would move or add levels on the valence band's side."]}, "run_times": ["HSE06 single point, with a search for lower states, in our DFT code, 2 runs (48 to 49 atoms): 267 to 550 s each on 8 vCPUs (AMD EPYC).", "HSE06 relaxation, with a search for lower states, in our DFT code, 7 runs (48 to 49 atoms): 243 to 1,324 s each on 8 vCPUs (AMD EPYC, Intel Xeon).", "HSE06 band edges of the host in our DFT code, 2 runs (4 atoms): 11 to 14 s each on 16 vCPUs (AMD EPYC).", "HSE06 relaxation of the host's own cell in our DFT code (4 atoms): 20 s on 8 vCPUs (Intel Xeon).", "DD-RSH-CAM single point, with a search for lower states, in our DFT code, 2 runs (48 to 49 atoms): 256 to 380 s each on 8 vCPUs (AMD EPYC).", "DD-RSH-CAM relaxation, with a search for lower states, in our DFT code, 7 runs (48 to 49 atoms): 306 to 1,689 s each on 8 vCPUs (AMD EPYC, Intel Xeon).", "DD-RSH-CAM band edges of the host in our DFT code, 2 runs (4 atoms): 18 to 22 s each on 16 vCPUs (AMD EPYC, Intel Xeon).", "DD-RSH-CAM relaxation of the host's own cell in our DFT code (4 atoms): 11 s on 8 vCPUs (AMD EPYC).", "HSE06 single point of a reference in our DFT code (2 atoms): 8 s on 8 vCPUs (AMD EPYC).", "r²SCAN+rVV10 single point, with a search for lower states, in our DFT code, 4 runs (48 to 49 atoms): 79 to 307 s each on 8 vCPUs (AMD EPYC, Intel Xeon).", "r²SCAN+rVV10 single point of a reference in our DFT code (2 atoms): 3 s on 8 vCPUs (AMD EPYC).", "G₀W₀ of the host in our DFT code (4 atoms): 16 s on 16 vCPUs (AMD EPYC).", "G₀W₀ of a doped supercell in our DFT code, 2 runs (49 atoms): 91 to 129 s each on 16 vCPUs (AMD EPYC)."]}